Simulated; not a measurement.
{"formula": "Pr2ZnGeO6", "space_group": "R-3", "property": "refractive index and optical absorption", "method": {"name": "r²SCAN by independent particles, moved to HSE06's gap, without excitons, local fields, phonons or spin–orbit coupling", "program": "our DFT code", "known_error": "We have no test with 4f electrons held in the core, and in our tests on 54 other crystals with direct gaps over 1.2 eV, it missed the refractive index measured below the gap by 3% on average."}, "notes": ["The 4f electrons of Pr are held in the core, so every transition from or to them is missing, and the real crystal can absorb light below these onsets.", "The remaining notes are on the crystal's structure and ground state.", "Pr is calculated as trivalent, with its 4f electrons held in the core, so their moment and levels are left out. Its PAW file is pslibrary's, regenerated with an added f projector that was set by agreement with VASP.", "Pr's filled 4f level can really lie above the anions' bands, and narrow the gap greatly.", "The gap in r²SCAN is usually too narrow, unless a real 4f level lies inside it."], "values": {"refractive_index_at_long_wavelengths": 2.05, "electronic_permittivity": 4.19, "refractive_index_at_589_nm": 2.08, "refractive_index_at_589_nm_by_polarisation": {"across c": 2.1, "along c": 2.04}, "birefringence_at_long_wavelengths": 0.057, "birefringence_at_589_nm": 0.059, "abbe_number": 45, "onset_of_direct_absorption_at_1_per_μm_eV": 5.78, "onset_above_band_gap_eV": 0.46, "onset_of_direct_absorption_at_10_per_μm_eV": 6.24, "direct_absorption_at_589_nm_per_μm": 0, "efficiency_of_an_ideal_solar_cell_0.5_μm_thick_by_direct_absorption_percent": 0.0}, "structure": {"cell": {"a": 5.554, "c": 13.17}, "sites": [["Pr", "6c", 0, 0, 0.2514], ["Zn", "3a", 0, 0, 0], ["Ge", "3b", 0, 0, 0.5], ["O", "18f", 0.0195, 0.4401, 0.2481]], "relaxed_in": "r²SCAN", "starting_structure": "a calculated one from the Alexandria database"}, "ground_state": {"method": "r²SCAN", "program": "our DFT code", "energy_above_hull_meV_per_atom": 19, "magnetic_order_without_4f_moments": "none"}, "notes_on_the_results": {"notes": ["Every transition is moved up by 1.16 eV, which makes the least direct gap 5.34 eV, as in HSE06. That is also its band gap, to within 0.02 eV.", "The transition across r²SCAN's least direct gap, at Γ, is forbidden or nearly so: its Kane energy 2|p|²/m is under 0.01 eV. The first transition at that point whose mean Kane energy is 1 eV or more lies 0.43 eV higher.", "Direct absorption that is under 1 per μm, but can still matter in a thick piece, begins at the least direct gap of 5.34 eV.", "Some polarisation reaches 1 per μm at 5.75 eV, and at 6.05 eV all of them do, a spread of 0.30 eV. By axis, it is first reached at 6.05 eV across c and 5.75 eV along c.", "Up to 12 eV, the mean ε₂, smoothed by 0.1 eV, has a peak of 8.7 at 8.5 eV.", "The onsets share the error of HSE06's gap. In our tests on crystals other than halides to which it gave 4 to 6 eV, HSE06 missed 14 measured band gaps by 0.4 eV on average, nearly always too narrow, and 28 edges of absorption by as much, either way."]}, "run_times": {"this_property": ["Our DFT code, HSE06 single point with band energies (10 atoms, 50 k-points, bands at 3 k-points): 31 s on 16 vCPUs (Intel Xeon).", "Our DFT code, r²SCAN single point with independent-particle optics (10 atoms, 5×5×5 k-mesh, 80 bands, k·p interpolation between the k-points): 37 s on 4 vCPUs (Intel Xeon).", "Our DFT code, r²SCAN single point with independent-particle optics (10 atoms, 5×5×5 k-mesh, 1 k-point for the optics, 27 empty bands): 16 s on 4 vCPUs (Intel Xeon).", "Together these used 12 vCPU-minutes."]}}